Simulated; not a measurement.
{"property": "capture of carriers at a defect's level", "host": "4H-SiC", "formula": "SiC", "space_group": "P6_3mc", "defect": "an interstitial Si", "symbol": "Si_i", "level": "(+3/+2)", "series": ["Capture at the levels of Si_i in 4H-SiC", "Capture at the (+3/+2) level of Si_i in 4H-SiC, alone and with a neighbouring defect", "Capture at the (+3/+2) level of interstitials in 4H-SiC", "Capture at the (+3/+2) level of interstitial Si, in several hosts"], "method": "Every value is calculated by DFT, and not measured, in our plane-wave PAW DFT code. Each is under its method's name: the screened hybrid HSE06; DD-r²SCAN, which is r²SCAN with a share of 1/ε∞ = 0.151 of unscreened exact exchange; the middle-range hybrid HISS; or plain r²SCAN, whose gap is too narrow. The cell has 160 sites, on r²SCAN's lattice, with a shifted 2×2×2 k-mesh and smooth cutoffs centred on 390 eV (HSE06, DD-r²SCAN, HISS and r²SCAN). Each charge's start came from a search of many sites, shapes and spins in r²SCAN and HSE06. HSE06 relaxed those starts. To find two states that a downhill path joins, one charge's structure is then given the other charge and relaxed. Each method relaxed both states at those spins, and followed each along the line through the minima, with closed shells kept unpolarised. Lower electronic states were searched for at both minima's structures, and not at the other points. The points take a looser SCF tolerance than the default, which moved a test's energy by under 0.2 meV. Where the carrier leaves its orbital on the defect, the difference of the two curves is extended as a straight line. Levels have Kumagai and Oba's correction (Phys. Rev. B 89, 195205), and count from that method's own band edges. The ions beyond the cell are added, as a second vibration that a point charge displaces, to the relaxation energies, Huang–Rhys factors, light, barriers and cross-sections. Cross-sections follow Alkauskas, Yan and Van de Walle (Phys. Rev. B 90, 075202), on each method's anharmonic curves. All take HSE06's electron–phonon coupling with the bands within 26 meV of the edge, uncorrected for the cell's charge, and a point charge's Sommerfeld factor at HSE06's harmonic mean mass. That analysis is by our own code. There is no spin–orbit coupling, dispersion term, vibrational entropy or narrowing of the gap by vibrations.", "lab_check": {"result": "This kind missed most of the marks that were set before it was compared with measurements. Only its levels passed. The figures are HSE06's, mostly for Si, Ge and GaN, and no gate oxide or silicon nitride was checked.", "levels": "Passed in HSE06 and DD-r²SCAN, and missed in the other two. 55 of 57 were found, and missed by 0.13 eV on average (10% of the gap), and by up to 0.67. DD-r²SCAN's missed by 0.13, HISS's by 0.18 and r²SCAN's by 0.28. Differences within a host missed by 0.14 eV, which is 90% of their mean size, though those over 0.2 eV had the right sign in 93% of pairs. The only three in oxides (Ga₂O₃ and ZnO) were all about 0.4 eV too shallow (34 to 71% of their depth). HSE06's gaps of GaN and AlN are 8% too narrow, and the other hybrids' 5 to 16% too wide. Oxides' gaps may be further off.", "relaxation_energies": "Missed. 20 were too large by 0.17 eV on average (53% of the measured mean), as an offset and not a factor, and the other hybrids' were larger still. In GaN about 0.07 eV of that comes from how the measured ones are defined. Changes within a host were good to 28%, and those over 0.1 eV had the right sign in 96% of pairs. Ten phonon energies were 37% too low, largely as they leave out the ions beyond the cell.", "light": "Missed. All 16 energies were too low, by 0.45 eV on average (17%; DD-r²SCAN's missed by 12% and HISS's by 11%) and by up to 1.3 in ZnO, though changes over 0.2 eV within a host all had the right sign. Ten widths in GaN were within 11% on average, but their order was unreliable.", "cross_sections": "Missed badly. 30 of 44 got a value. The 16 that release under three times their relaxation energy were off by a median factor of 10, and by up to 10⁵. The other 14 were off by a median factor of about 6,000, and by up to 10¹⁰ or more, nearly all too low, as were all 7 at attractive centres.", "barriers": "Missed. The cross-sections' own had a value for only 11, which missed by 0.02 eV on average, or as much as their size. Of the 16 classical barriers on the curves, 8 were under 0.1 eV, and the rest were 0.12 to 2.3 eV. So a high barrier or a small cross-section here doesn't show that the real capture is slow."}, "known_error": "A random sample, of 69 levels of 25 defects, was repeated in HSE06 in a cell about twice as large, at one k-point. In gaps over 2 eV the levels moved by 0.3% of the gap on average, the relaxation energies by 1.5% of their mean and the barriers by 5% of theirs. In narrower gaps those were 1.3%, 7% and 27%, the last mostly in a few cases. Cross-sections typically moved under twofold, but at worst by over 10⁵ (in Ge). By the later, fuller set of those repeats, about one in nine distances between the minima, and one in seven Huang–Rhys factors, moved by 10% or more. Searching 26 crossings in all coordinates changed their barriers by about 20% of their mean, and lowered 5 by over 0.1 eV. In a small cell, VASP's HSE06 repeated 172 sums of the two relaxation energies to 0.3% of their mean in the wider gaps, and to 0.5% in the narrower. In one more it ended in another electronic state, and was 55% higher. A barrier that rests on an extended curve is rough. Searching 47 defects again, with three times the random moves, found a state that was over 0.1 eV lower at 5 of their 154 stable charges (3%), all in oxides.", "definitions": "Q is the mass-weighted distance along the straight line from the higher charge's minimum (x = 0) to the lower's (x = 1). A charge's relaxation energy is its energy at the other's structure above its own minimum. Its phonon energy is from the cell's curvature along Q about that minimum, and its Huang–Rhys factor counts the phonons in its relaxation. A barrier on the curves is the least classical energy at which the two states meet, with the carrier at its band's edge. Tunnelling or a crossing off the line can make a real activation energy far lower, and a repulsive centre's field adds to it. Marcus's is (released − λ)²/4λ, for the mean relaxation energy λ, where the two are within twofold. A capture is inverted if it releases more than the final charge's relaxation energy. Light's energies are vertical ones, between the level and that band's edge. They're given where they lie in the gap and both charges keep the carrier on the defect, and don't show that it glows. A width is at half height, for a Gaussian. It takes one vibration along the line for all those in the cell, and so is narrower than they would give wherever soft and stiff ones both take part. A cross-section is for direct capture by many phonons alone, into one final structure, and is the coefficient over √(3kT/m), with the density-of-states mass. It leaves out capture through excited or hydrogen-like states, other vibrations, Auger capture and light, so a real one can be far larger. The carrier is taken to be in its band, though many oxides trap holes by themselves. A host's atom between the sites, with an empty site beside it, has sometimes just swung aside by about 1 Å, with its bonds whole. A small v is a vacancy.", "notes_with_values_in_HSE06_unless_they_name_another_method": ["Some of these results are doubtful; see the notes after them."], "band_gap_eV": {"HSE06": 3.14, "DD-r²SCAN": 3.5, "HISS": 3.68, "r²SCAN": 2.61}, "level_above_valence_band_eV": {"HSE06": 0.87, "DD-r²SCAN": 1.05, "HISS": 1.2, "r²SCAN": 0.52}, "distance_between_the_minima_u½Å": {"HSE06": 0.67, "DD-r²SCAN": 0.7, "HISS": 0.69, "r²SCAN": 0.68}, "longest_move_of_an_atom_Å": {"HSE06": 0.05, "DD-r²SCAN": 0.06, "HISS": 0.06, "r²SCAN": 0.05}, "part_of_each_relaxation_energy_from_ions_beyond_the_cell_eV": 0.09, "states": [{"charge": 3, "net_spin_μB": 1, "structure_in_HSE06": "One Si lies between the sites, with 3 C at 1.83 Å and 6 Si at 2.36 to 2.37 Å.", "relaxation_energy_eV": {"HSE06": 0.37, "DD-r²SCAN": 0.39, "HISS": 0.42, "r²SCAN": 0.36}, "phonon_energy_meV": {"HSE06": 71, "DD-r²SCAN": 72, "HISS": 75, "r²SCAN": 70}, "Huang_Rhys_factor": {"HSE06": 4.6, "DD-r²SCAN": 4.9, "HISS": 5.1, "r²SCAN": 4.6}}, {"charge": 2, "net_spin_μB": 0, "structure_in_HSE06": "One Si lies between the sites, with 3 C at 1.86 Å and 6 Si at 2.31 to 2.36 Å.", "relaxation_energy_eV": {"HSE06": 0.34, "DD-r²SCAN": 0.37, "HISS": 0.39, "r²SCAN": 0.33}, "phonon_energy_meV": {"HSE06": 70, "DD-r²SCAN": 70, "HISS": 74, "r²SCAN": 68}, "Huang_Rhys_factor": {"HSE06": 4.3, "DD-r²SCAN": 4.7, "HISS": 4.8, "r²SCAN": 4.3}}], "electron_capture": {"reaction": "Si_i(+3) + e⁻ → Si_i(+2)", "centre": "attractive", "energy_released_eV": {"HSE06": 2.27, "DD-r²SCAN": 2.45, "HISS": 2.49, "r²SCAN": 2.09}, "barrier_on_the_curves_eV": {"HSE06": "over 2.5", "DD-r²SCAN": "over 2.5", "HISS": "over 2.5", "r²SCAN": "over 2.5"}, "Marcus's_barrier_eV": {"HSE06": "over 2.5", "DD-r²SCAN": "over 2.5", "HISS": "over 2.5", "r²SCAN": 2.21}, "emitted_light_eV": {"HSE06": 1.93, "DD-r²SCAN": 2.08, "HISS": 2.09, "r²SCAN": 1.76}, "its_width_at_0_K_eV": {"HSE06": 0.38, "DD-r²SCAN": 0.4, "HISS": 0.41, "r²SCAN": 0.38}, "absorbed_light_that_frees_the_carrier_eV": {"HSE06": 2.64, "DD-r²SCAN": 2.84, "HISS": 2.9, "r²SCAN": 2.45}, "doubts_on_the_cross_section": "In HSE06 the capture releases over three times its relaxation energy, where one vibration gives far too little, and other routes usually take over. An attractive centre often captures much faster through its hydrogen-like states.", "direct_multiphonon_cross_section_at_300_K_cm²": {"HSE06": "under 1e-24", "DD-r²SCAN": "under 1e-24", "HISS": "under 1e-24", "r²SCAN": 5.3e-24}, "in_HSE06": {"coupling_eV_per_u½Å": 0.085, "coupling_taken_at": "Si_i(+2)", "Sommerfeld_factor_at_300_K": 28.0}}, "hole_capture": {"reaction": "Si_i(+2) + h⁺ → Si_i(+3)", "centre": "repulsive", "energy_released_eV": {"HSE06": 0.87, "DD-r²SCAN": 1.05, "HISS": 1.2, "r²SCAN": 0.52}, "barrier_on_the_curves_eV": {"r²SCAN": 0.02}, "Marcus's_barrier_eV": {"HSE06": 0.19, "DD-r²SCAN": 0.3, "HISS": 0.39, "r²SCAN": 0.02}, "emitted_light_eV": {"HSE06": 0.5, "DD-r²SCAN": 0.66, "HISS": 0.78, "r²SCAN": 0.16}, "its_width_at_0_K_eV": {"DD-r²SCAN": 0.43, "HISS": 0.45}, "absorbed_light_that_frees_the_carrier_eV": {"HSE06": 1.21, "DD-r²SCAN": 1.42, "HISS": 1.59, "r²SCAN": 0.85}, "doubts_on_the_cross_section": "The coupling along the line is very weak, as it is where symmetry forbids it, so other vibrations, or a band just past the edge, may carry the capture. A point charge overstates the repulsion of so heavy or weakly screened a carrier.", "direct_multiphonon_cross_section_at_300_K_cm²": {"HSE06": 7.5e-24, "DD-r²SCAN": 1.9e-24, "HISS": "under 1e-24", "r²SCAN": 5.9e-23}, "in_HSE06": {"coupling_eV_per_u½Å": 0.0014, "coupling_taken_at": "Si_i(+3)", "Sommerfeld_factor_at_300_K": 2.2e-05, "coefficient_at_300_K_cm³_per_s": 6.8e-17, "cross_section_cm²": {"150 K": "under 1e-24", "450 K": 4.4e-23}, "its_activation_energy_near_300_K_eV": 0.12}}, "agreement_between_methods": {"the_level_lies": {"in the gap's lower half": "HSE06, DD-r²SCAN, HISS and r²SCAN"}, "the_lower_barrier_on_the_curves_is": {"the hole's": "HSE06, DD-r²SCAN, HISS and r²SCAN"}, "the_electron's_capture_is": {"inverted": "HSE06, DD-r²SCAN, HISS and r²SCAN"}, "the_hole's_capture_is": {"inverted": "HSE06, DD-r²SCAN, HISS and r²SCAN"}, "range_of_λ_among_the_hybrids_as_percent_of_its_mean": 14}, "atoms_in_HSE06": {"orbital_that_takes_the_carrier": "By Löwdin's projections at x = 0.5 and one k-point, which can make like atoms differ, it has 38% on Si1 (mostly p), and 4% on the half of the atoms that is furthest from the defect.", "bonds_and_near_distances_that_change_most_Å_from_+3_to_+2": ["Si4–Si1 2.361 → 2.311", "Si3–Si1 2.361 → 2.310", "Si2–Si1 2.360 → 2.311", "C3–Si10 1.970 → 1.937", "Si9–C2 1.969 → 1.936", "Si8–C1 1.969 → 1.936"], "columns": "atom | place at x = 0, in Å from the defect's middle | move to x = 1, in Å | moments at x = 0 and 1, in μB | Bader charges likewise", "nearest_atoms": ["Si1 | 0.00 0.00 0.00 | 0.00 0.00 0.00 | 0.26 0.00 | 2.27 1.68", "C1 | -1.50 0.87 0.58 | -0.02 0.01 0.01 | 0.04 0.00 | -2.96 -2.94", "C2 | 0.00 -1.73 0.58 | 0.00 -0.02 0.01 | 0.04 0.00 | -2.96 -2.94", "C3 | 1.50 0.87 0.58 | 0.02 0.01 0.02 | 0.04 0.00 | -2.96 -2.94", "Si2 | -1.59 0.92 -1.48 | 0.04 -0.02 0.02 | 0.06 0.00 | 2.79 2.80", "Si3 | 0.00 -1.84 -1.48 | 0.00 0.05 0.02 | 0.06 0.00 | 2.79 2.80", "Si4 | 1.60 0.92 -1.47 | -0.04 -0.03 0.02 | 0.06 0.00 | 2.79 2.80", "Si5 | 1.69 -0.97 1.33 | 0.00 0.00 0.00 | 0.01 0.00 | 2.83 2.82", "Si6 | 0.00 1.95 1.33 | 0.00 0.00 -0.01 | 0.01 0.00 | 2.83 2.82", "Si7 | -1.69 -0.98 1.33 | 0.00 0.00 -0.01 | 0.01 0.00 | 2.83 2.82", "Si8 | -3.12 1.80 1.22 | 0.01 0.00 0.01 | 0.01 0.00 | 2.86 2.86", "Si9 | 0.00 -3.60 1.22 | 0.00 0.01 0.01 | 0.01 0.00 | 2.86 2.86", "Si10 | 3.12 1.80 1.22 | -0.01 0.00 0.01 | 0.01 0.00 | 2.86 2.86"]}, "curves_in_HSE06": {"columns": "x | Q in u½Å | the cell's energy in eV above its own minimum, of Si_i(+3) | of Si_i(+2). Brackets mark a point that the curve leaves out, as one charge's electrons are changing their state there or before it, and a dash one that wasn't obtained.", "points": ["-3.15 | -2.11 | 2.596 | 3.859", "-2.30 | -1.54 | 1.395 | 2.495", "-1.49 | -1.00 | 0.596 | 1.468", "-0.71 | -0.48 | 0.138 | 0.717", "0.00 | 0.00 | 0.000 | 0.252", "0.25 | 0.17 | 0.017 | 0.143", "0.50 | 0.33 | 0.069 | 0.064", "0.75 | 0.50 | 0.155 | 0.016", "1.00 | 0.67 | 0.277 | 0.000", "1.74 | 1.16 | 0.838 | 0.146", "2.48 | 1.66 | 1.720 | 0.611", "3.22 | 2.15 | 2.908 | 1.409", "3.98 | 2.67 | (4.319) | 2.608"]}, "host_crystal": {"primitive_cell_Å": ["3.0779 0.0000 0.0000", "-1.5390 2.6655 0.0000", "0.0000 0.0000 10.0772"], "supercell_matrix": [[0, 4, 0], [2, -1, -1], [-5, -2, 0]], "nearest_image_Å": 12.3, "means_over_directions_in_r²SCAN": {"optical_permittivity": 6.64, "static_permittivity": 10.0, "mean_longitudinal_optical_phonon_meV": 121}, "masses_of_one_band_and_valley_in_HSE06": {"electron": {"density_of_states": 0.35, "harmonic_mean": 0.34}, "hole": {"density_of_states": 1.6, "harmonic_mean": 0.68}}}, "notes_on_the_results": {"notes_with_values_in_HSE06_unless_they_name_another_method": ["Si_i(+3) is never the lowest charge (a negative U), by at least 0.31 eV: +4 and +2 are equal at 1.18 eV from the valence band's edge."]}, "run_times": ["HSE06 relaxation and search for lower electronic states in our DFT code, 3 runs (161 atoms): 20 to 27 s each on one H200.", "HSE06 in our DFT code: both charges' relaxations, the points of both curves, and the searches for lower electronic states (161 atoms): 154 s on one H200.", "HSE06 relaxation of the perfect supercell, and band edges in the primitive cell, in our DFT code (160 atoms): 12 s on one H200.", "HSE06 electron–phonon couplings with the band edges in our DFT code (161 atoms): 88 s on one H200.", "DD-r²SCAN in our DFT code: both charges' relaxations, the points of both curves, and the searches for lower electronic states (161 atoms): 172 s on one H200.", "DD-r²SCAN relaxation of the perfect supercell, and band edges in the primitive cell, in our DFT code (160 atoms): 15 s on one H100.", "HISS in our DFT code: both charges' relaxations, the points of both curves, and the searches for lower electronic states (161 atoms): 170 s on one H200.", "HISS relaxation of the perfect supercell, and band edges in the primitive cell, in our DFT code (160 atoms): 33 s on one H200.", "r²SCAN in our DFT code: both charges' relaxations, the points of both curves, and the searches for lower electronic states (161 atoms): 683 s on 32 vCPUs (AMD EPYC).", "r²SCAN relaxation of the perfect supercell, and band edges in the primitive cell, in our DFT code (160 atoms): 17 s on 32 vCPUs (AMD EPYC)."]}